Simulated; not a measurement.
{"material": "amorphous Si₀.₈Al₀.₂O₀.₇₆N₀.₇₆ on Si₃Ge", "family": "amorphous insulators on silicon, germanium and other cubic channels", "design": {"channel": "Si3Ge", "host": "Si", "guest": "Al", "share": 0.2, "nitrogen": 0.5}, "what": "one cell of amorphous Si₀.₈Al₀.₂O₀.₇₆N₀.₇₆", "formula": "Al10N38O38Si40", "method": "Quenched from the melt with the learned potential PET-MAD, which also gave the vibrations, and relaxed with its cell in r²SCAN (our DFT code). The gap with vibrations is from one snapshot, so its difference from the gap at rest is noisy. A gap is at Γ. It passes over one filled level for every 20 anions, and up to as many empty ones that are spread over fewer than ten atoms. The optical permittivity is from r²SCAN in VASP.", "check_against_measurements": {"summary": "This method failed its check, against internal photoemission from one group on 12 channels and photoemission from seven groups on silicon. Between channels, a change in the insulator's conduction edge over the channel's valence edge was 0.68 eV off (root mean square), where 0.5 was allowed and predicting no change gives 0.70. A change of insulator was 0.69 eV off for electrons, against 0.64, and 0.87 for holes, against 0.92. Without silica, both were about twice as far off as predicting no change. Against internal photoemission, the conduction edges of insulators other than silica lay 0.5 eV too low on silicon, on average, and 0.5 eV too high on germanium. Barriers for holes were 0.7 eV too high on average, and Al₂O₃'s and HfO₂'s on silicon 0.9 to 2.3 eV too high. Nine of the alloy channels weren't compared, SiGe among them. The channel's gap, which the barrier for electrons subtracts, is unchecked, as are the density, the permittivity and the bonds.", "properties": {}}, "caveats": ["By our own rule, a cell is partly crystallised if its cations' strongest Bragg peak is over half a perfect crystal's. Glassy ones have 0.15 to 0.4 of it, and some lie between.", "The hybrid's gaps of these glasses can miss those of real films by about 2 eV either way. Silica's is 9.9 eV against a measured 8.9 (Afanas'ev and Stesmans, 2000)."], "quench_ps": 13.8, "partly_crystallised": false, "density_g_cm3": 2.688, "optical_permittivity_zz": 3.058, "gap_ev": {"r2scan": 3.725, "hse06": 4.66, "dielectric_dependent_pbe0": 6.104, "dielectric_dependent_pbe0_with_vibrations": 5.924}, "cations": {"Al": {"anions_around": 4.2, "median_bond_angstrom": 1.865}, "Si": {"anions_around": 4.0, "median_bond_angstrom": 1.697}}, "largest_force_left_ev_angstrom": 0.05, "structure_from_learned_potential": {"lattice_angstrom": [[11.664, 0.0, 0.0], [0.0, 11.664, 0.0], [0.0, 0.0, 11.664]], "sites_fractional": [["Al", 0.6621, 0.7867, 0.6693], ["Si", 0.7419, 0.5337, 0.0724], ["N", 0.4872, 0.2737, 0.721], ["N", 0.1082, 0.1706, 0.503], ["Si", 0.0128, 0.3798, 0.8395], ["Al", 0.2873, 0.4875, 0.5238], ["O", 0.704, 0.3574, 0.6399], ["Si", 0.4029, 0.5764, 0.2988], ["Si", 0.4235, 0.2635, 0.5937], ["N", 0.7065, 0.2103, 0.4624], ["N", 0.3654, 0.636, 0.8512], ["N", 0.2132, 0.9698, 0.5805], ["Si", 0.1195, 0.6772, 0.5755], ["O", 0.928, 0.7207, 0.2819], ["Al", 0.4793, 0.4007, 0.0678], ["N", 0.2596, 0.1516, 0.7611], ["Al", 0.5263, 0.5938, 0.6722], ["N", 0.3229, 0.0509, 0.9896], ["Si", 0.3128, 0.9121, 0.9459], ["O", 0.0751, 0.9509, 0.3959], ["N", 0.5491, 0.6865, 0.0016], ["N", 0.2869, 0.5134, 0.3712], ["Si", 0.6128, 0.317, 0.4161], ["O", 0.0937, 0.5752, 0.2647], ["N", 0.6389, 0.9181, 0.7697], ["N", 0.3044, 0.9565, 0.2959], ["N", 0.4553, 0.4679, 0.2167], ["Si", 0.5218, 0.2142, 0.8564], ["Si", 0.4998, 0.9504, 0.7863], ["O", 0.5251, 0.8942, 0.323], ["O", 0.1491, 0.0616, 0.2145], ["Si", 0.2208, 0.085, 0.8862], ["O", 0.3817, 0.5713, 0.6228], ["N", 0.8121, 0.1477, 0.6941], ["O", 0.7512, 0.6419, 0.3832], ["Al", 0.0009, 0.2611, 0.4131], ["Si", 0.8662, 0.3158, 0.0686], ["O", 0.1124, 0.1419, 0.9547], ["N", 0.4024, 0.9409, 0.674], ["Si", 0.2628, 0.5905, 0.7168], ["O", 0.7649, 0.2293, 0.0941], ["N", 0.2614, 0.7951, 0.0179], ["Si", 0.6081, 0.3604, 0.7463], ["Si", 0.743, 0.9335, 0.8711], ["Si", 0.7907, 0.7148, 0.2749], ["O", 0.9107, 0.2813, 0.5429], ["O", 0.3661, 0.1676, 0.1728], ["Si", 0.1565, 0.936, 0.2821], ["O", 0.8561, 0.4502, 0.0997], ["Si", 0.6566, 0.7594, 0.0582], ["N", 0.3578, 0.7172, 0.2463], ["Si", 0.3113, 0.8607, 0.5862], ["O", 0.9885, 0.2638, 0.1219], ["O", 0.5062, 0.6268, 0.381], ["N", 0.3637, 0.1381, 0.5481], ["N", 0.5345, 0.4825, 0.7888], ["Si", 0.5931, 0.4272, 0.243], ["N", 0.4619, 0.2558, 0.9823], ["Si", 0.4849, 0.7283, 0.885], ["O", 0.8956, 0.1891, 0.3305], ["Al", 0.874, 0.7669, 0.6409], ["N", 0.9154, 0.2866, 0.9209], ["N", 0.0662, 0.2967, 0.736], ["N", 0.6473, 0.4547, 0.3822], ["Si", 0.245, 0.6741, 0.9356], ["Al", 0.6877, 0.101, 0.0939], ["O", 0.2055, 0.9472, 0.8563], ["Si", 0.8508, 0.9961, 0.6636], ["Si", 0.7788, 0.2477, 0.5885], ["N", 0.2875, 0.3328, 0.5696], ["N", 0.7873, 0.8821, 0.5919], ["O", 0.3683, 0.8158, 0.4673], ["O", 0.968, 0.5027, 0.7978], ["N", 0.6351, 0.441, 0.1021], ["N", 0.738, 0.6648, 0.1468], ["O", 0.2707, 0.203, 0.35], ["N", 0.6579, 0.2742, 0.8529], ["O", 0.745, 0.0596, 0.9457], ["N", 0.1151, 0.3839, 0.9578], ["O", 0.0873, 0.3729, 0.3663], ["N", 0.9814, 0.0323, 0.6111], ["O", 0.5018, 0.3233, 0.4971], ["Si", 0.2494, 0.2121, 0.4851], ["Si", 0.0206, 0.633, 0.7932], ["N", 0.1356, 0.7991, 0.2283], ["Si", 0.309, 0.0567, 0.6561], ["Si", 0.6463, 0.9211, 0.2591], ["Si", 0.0909, 0.018, 0.5191], ["O", 0.0899, 0.7145, 0.4457], ["N", 0.4354, 0.8661, 0.888], ["O", 0.5414, 0.7211, 0.7538], ["Si", 0.22, 0.4518, 0.0412], ["Si", 0.395, 0.8443, 0.3322], ["O", 0.5449, 0.0703, 0.0809], ["O", 0.63, 0.8778, 0.1281], ["O", 0.2051, 0.408, 0.1715], ["O", 0.8635, 0.9508, 0.7993], ["N", 0.0063, 0.7001, 0.6625], ["O", 0.2098, 0.6049, 0.0618], ["N", 0.705, 0.0571, 0.2533], ["O", 0.782, 0.7085, 0.7487], ["O", 0.2899, 0.4448, 0.7729], ["Al", 0.0007, 0.1914, 0.6398], ["Si", 0.4271, 0.1333, 0.0526], ["O", 0.7646, 0.5759, 0.9392], ["N", 0.754, 0.8129, 0.9555], ["Si", 0.7655, 0.1504, 0.3408], ["N", 0.1609, 0.634, 0.827], ["Si", 0.1695, 0.4614, 0.2981], ["O", 0.5, 0.0804, 0.8346], ["Si", 0.2812, 0.1007, 0.2556], ["Si", 0.0589, 0.7008, 0.3098], ["Si", 0.633, 0.5939, 0.4391], ["Al", 0.2214, 0.309, 0.7209], ["N", 0.6324, 0.6442, 0.5736], ["N", 0.3547, 0.4522, 0.9876], ["O", 0.2382, 0.7475, 0.6339], ["O", 0.7482, 0.8426, 0.3072], ["O", 0.5971, 0.2835, 0.2791], ["Al", 0.787, 0.1884, 0.853], ["N", 0.1689, 0.5468, 0.6073], ["Si", 0.0514, 0.2551, 0.9989], ["O", 0.9498, 0.7004, 0.8919], ["Si", 0.8105, 0.697, 0.8876], ["Si", 0.2469, 0.7361, 0.1518], ["Si", 0.4015, 0.4868, 0.8559]]}, "structure_after_r2scan": {"lattice_angstrom": [[11.549, -0.392, -0.109], [-0.392, 11.63, -0.38], [-0.109, -0.38, 11.681]], "sites_fractional": [["Al", 0.66, 0.7991, 0.6888], ["Si", 0.747, 0.5392, 0.0739], ["N", 0.4904, 0.2779, 0.7248], ["N", 0.1078, 0.1632, 0.5026], ["Si", 0.0132, 0.3774, 0.8406], ["Al", 0.2834, 0.4835, 0.519], ["O", 0.7153, 0.3606, 0.6505], ["Si", 0.4081, 0.5795, 0.3023], ["Si", 0.4271, 0.2704, 0.5952], ["N", 0.7081, 0.2218, 0.4573], ["N", 0.358, 0.6363, 0.8454], ["N", 0.2085, 0.9672, 0.5757], ["Si", 0.1039, 0.6617, 0.5742], ["O", 0.9302, 0.7151, 0.2745], ["Al", 0.4814, 0.4085, 0.0668], ["N", 0.2568, 0.1494, 0.7629], ["Al", 0.5333, 0.5903, 0.6679], ["N", 0.3182, 0.0553, 0.9863], ["Si", 0.302, 0.9132, 0.9438], ["O", 0.073, 0.9398, 0.3886], ["N", 0.5492, 0.6906, 0.9815], ["N", 0.2894, 0.5174, 0.3702], ["Si", 0.6153, 0.3236, 0.4146], ["O", 0.087, 0.5576, 0.2579], ["N", 0.6359, 0.9259, 0.7867], ["N", 0.3116, 0.9517, 0.2997], ["N", 0.4615, 0.4727, 0.2185], ["Si", 0.5215, 0.2234, 0.8597], ["Si", 0.4946, 0.9555, 0.7888], ["O", 0.5351, 0.8966, 0.3403], ["O", 0.1576, 0.0404, 0.208], ["Si", 0.2146, 0.0827, 0.8847], ["O", 0.3821, 0.5688, 0.622], ["N", 0.8116, 0.1469, 0.6887], ["O", 0.752, 0.6686, 0.3876], ["Al", 0.0103, 0.2578, 0.4204], ["Si", 0.8722, 0.3279, 0.0731], ["O", 0.1098, 0.1437, 0.9547], ["N", 0.3972, 0.9436, 0.6733], ["Si", 0.2578, 0.5805, 0.7173], ["O", 0.7697, 0.2449, 0.1158], ["N", 0.2601, 0.7961, 0.0201], ["Si", 0.6165, 0.3683, 0.7533], ["Si", 0.7491, 0.9425, 0.8829], ["Si", 0.7934, 0.7294, 0.274], ["O", 0.916, 0.2795, 0.5454], ["O", 0.3818, 0.1581, 0.1802], ["Si", 0.1604, 0.9233, 0.2813], ["O", 0.8647, 0.4656, 0.0981], ["Si", 0.6553, 0.7626, 0.0569], ["N", 0.3678, 0.715, 0.2448], ["Si", 0.2995, 0.8579, 0.5831], ["O", 0.9955, 0.2795, 0.1223], ["O", 0.5121, 0.6313, 0.3946], ["N", 0.3646, 0.1388, 0.5492], ["N", 0.5409, 0.4912, 0.787], ["Si", 0.596, 0.4279, 0.2432], ["N", 0.4616, 0.2607, 0.9873], ["Si", 0.4785, 0.738, 0.8754], ["O", 0.9032, 0.1846, 0.331], ["Al", 0.8273, 0.7093, 0.6168], ["N", 0.9149, 0.2862, 0.9241], ["N", 0.0646, 0.291, 0.7375], ["N", 0.6572, 0.4617, 0.3815], ["Si", 0.2381, 0.6732, 0.9311], ["Al", 0.6891, 0.1132, 0.0962], ["O", 0.1916, 0.9409, 0.856], ["Si", 0.8502, 0.9799, 0.6642], ["Si", 0.7812, 0.2499, 0.5907], ["N", 0.291, 0.3317, 0.5686], ["N", 0.7805, 0.8588, 0.6017], ["O", 0.3617, 0.8123, 0.4665], ["O", 0.957, 0.4924, 0.8043], ["N", 0.6402, 0.4418, 0.1047], ["N", 0.732, 0.6737, 0.1472], ["O", 0.2739, 0.1956, 0.3501], ["N", 0.6626, 0.2841, 0.8576], ["O", 0.7521, 0.0736, 0.9534], ["N", 0.1187, 0.3864, 0.955], ["O", 0.0983, 0.3656, 0.3657], ["N", 0.975, 0.0235, 0.604], ["O", 0.5122, 0.3325, 0.5053], ["Si", 0.2512, 0.2046, 0.4844], ["Si", 0.0064, 0.626, 0.7859], ["N", 0.1424, 0.7818, 0.2296], ["Si", 0.3097, 0.058, 0.6547], ["Si", 0.6477, 0.9246, 0.2612], ["Si", 0.0861, 0.0106, 0.5154], ["O", 0.0816, 0.696, 0.4437], ["N", 0.4247, 0.8706, 0.8838], ["O", 0.5278, 0.7286, 0.7398], ["Si", 0.2292, 0.4536, 0.0383], ["Si", 0.3998, 0.8451, 0.338], ["O", 0.5477, 0.0718, 0.0642], ["O", 0.611, 0.8707, 0.1349], ["O", 0.2161, 0.4079, 0.1651], ["O", 0.8647, 0.9645, 0.8046], ["N", 0.9778, 0.6698, 0.6499], ["O", 0.2131, 0.6025, 0.0567], ["N", 0.6989, 0.0638, 0.2478], ["O", 0.7657, 0.7096, 0.7626], ["O", 0.2881, 0.4429, 0.7715], ["Al", 0.9895, 0.1825, 0.64], ["Si", 0.4313, 0.1364, 0.0521], ["O", 0.7657, 0.5831, 0.9444], ["N", 0.7624, 0.8262, 0.9675], ["Si", 0.7688, 0.1572, 0.339], ["N", 0.1515, 0.6314, 0.8186], ["Si", 0.1721, 0.4569, 0.2923], ["O", 0.4979, 0.0885, 0.8328], ["Si", 0.2906, 0.0902, 0.255], ["Si", 0.0586, 0.6856, 0.3057], ["Si", 0.6414, 0.5993, 0.4403], ["Al", 0.22, 0.3008, 0.7196], ["N", 0.66, 0.6329, 0.5821], ["N", 0.3639, 0.4599, 0.9839], ["O", 0.2206, 0.7487, 0.6292], ["O", 0.7619, 0.8617, 0.2998], ["O", 0.5873, 0.2867, 0.2782], ["Al", 0.7849, 0.1917, 0.8491], ["N", 0.1639, 0.5375, 0.6024], ["Si", 0.0512, 0.2583, 0.997], ["O", 0.9509, 0.7061, 0.8869], ["Si", 0.811, 0.7062, 0.8946], ["Si", 0.255, 0.7319, 0.1501], ["Si", 0.4068, 0.4947, 0.854]]}, "run_times": ["r²SCAN and HSE06 on the channel's crystal in our DFT code (8 atoms): 120 s on 16 vCPUs (Intel Xeon).", "melt, quench and vibrations of the glass with PET-MAD, 6 runs (126 atoms): 1,090 to 1,171 s each on 4 vCPUs (Intel Xeon).", "r²SCAN relaxation of the glass in our DFT code, 5 runs (126 atoms): 115 to 308 s each on 16 vCPUs (AMD EPYC, Intel Xeon).", "levels of the glass in our DFT code, once with HSE06 and twice with dielectric-dependent PBE0, 5 runs (126 atoms): 149 to 231 s each on 16 vCPUs (AMD EPYC).", "r²SCAN relaxation of the glass in our DFT code, with no result: 765 s on 16 vCPUs (Intel Xeon).", "melt and quench of the insulator on the channel with PET-MAD, 10 runs (252 atoms): 1,099 to 1,524 s each on 16 vCPUs (AMD EPYC).", "r²SCAN relaxation of the stack in our DFT code, 10 runs (252 atoms): 132 to 512 s each on 16 vCPUs (AMD EPYC, Intel Xeon)."]}